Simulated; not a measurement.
{"formula": "CaFeV(P2O7)2", "space_group": "P1", "property": "orbital make-up of the electronic states", "method": {"name": "r²SCAN+U (U = 2.5 eV on Fe and 1 eV on V), with Löwdin's projections of the states", "program": "our DFT code", "known_error": "In our tests on eleven compounds of Cr to Ni, VASP's U, which acts on other orbitals than our DFT code's, gave the d states 1 to 9 points more of the valence edge, in one made the lowest empty state another band's, and moved the d states' centre up by up to 0.4 eV and the anion's p down by up to 0.6 in the five where those were compared, while another choice of orbitals often changes a share by 10 to 60% of itself."}, "notes": ["Our DFT code projects the states on free atoms' orbitals, made orthogonal by Löwdin's method, and our own script averages over energy, so counts and shares are approximate.", "A shell's centre is the mean energy of the middle 80% of its filled states, over all its element's atoms, and its marks are the means around their 10% and 90% points. Its count includes its share of the bonds, so a formally empty shell has one too.", "Energies are from the valence-band top, and states are counted down to −12 eV. A shell may have gaps between its marks, so its centre is a mean and needn't be a level. Weight in a distant band can pull a mark far out, and the centre too.", "The U lowers the filled states of the shell that it acts on and raises the empty ones, so these figures depend on its size.", "The shares of the highest filled and the lowest empty state are means over any states that are degenerate with them. Those within 0.3 eV can differ, since a flatter band nearby can outweigh that state.", "The rest of the states lies in shells that aren't named, such as most elements' outer s, or in no orbital, as between the atoms. Most metals' empty p shells aren't projected on, so their neighbours' counts and shares take in part of that weight.", "The empty d shell of Ca is projected on for the shares, and not for the counts.", "The d shell of Ca is wide enough to take in part of the neighbours' states, so its weight in the filled states can be too high.", "The remaining notes are on the crystal's structure and ground state.", "In our tests on oxides, the gap in r²SCAN with a U missed measured ones by 0.5 eV on average, and was about as often too wide as too narrow.", "r²SCAN+U can choose the wrong magnetic order, or give one to a crystal that really has none."], "caution": "Some of these results are doubtful; see the notes after them.", "values": {"filled_shells": {"Fe 3d": {"electrons_per_atom": 5.6, "centre_eV": -7.25, "lower_mark_eV": -9.1, "upper_mark_eV": -3.4}, "V 3d": {"electrons_per_atom": 3.0, "centre_eV": -2.27, "lower_mark_eV": -7.1, "upper_mark_eV": -0.1}, "P 3p": {"electrons_per_atom": 1.1, "centre_eV": -6.87, "lower_mark_eV": -10.2, "upper_mark_eV": -3.8}, "O 2p": {"electrons_per_atom": 5.1, "centre_eV": -4.55, "lower_mark_eV": -8.3, "upper_mark_eV": -2.2}}, "shares_within_0.3_eV_of_the_valence_band_top_percent": {"V 3d": 76, "O 2p": 20, "P 3p": 1, "Fe 3d": 1, "the rest": 2}, "shares_within_0.3_eV_of_the_conduction_band_bottom_percent": {"Fe 3d": 89, "O 2p": 7, "V 3d": 2, "P 3p": 1, "the rest": 1}, "shares_of_the_highest_filled_state_percent": {"V 3d": 73, "O 2p": 24, "P 3p": 1, "the rest": 2}, "shares_of_the_lowest_empty_state_percent": {"Fe 3d": 84, "V 3d": 8, "O 2p": 5, "P 3p": 2, "the rest": 1}, "other_spins_edge_below_the_valence_band_top_eV": 1.73, "other_spins_edge_above_the_conduction_band_bottom_eV": 1.62, "top_and_bottom_have_opposite_spins": false}, "structure": {"cell": {"a": 4.842, "b": 7.149, "c": 7.947, "alpha": 89.17, "beta": 88.82, "gamma": 73.11}, "sites": [["Ca", "1a", -0.0103, -0.0062, 0.0139], ["Fe", "1a", 0.012, 0.0052, 0.5646], ["V", "1a", 0.5688, 0.4749, 0.0732], ["P", "1a", 0.025, 0.6168, 0.8318], ["P", "1a", 0.1817, 0.2548, 0.2743], ["P", "1a", 0.4067, 0.2294, 0.7636], ["P", "1a", 0.5721, 0.8573, 0.3305], ["O", "1a", 0.0679, 0.2372, 0.4486], ["O", "1a", 0.1903, 0.6453, 0.9895], ["O", "1a", 0.1914, 0.1093, 0.7774], ["O", "1a", 0.235, 0.4529, 0.7198], ["O", "1a", 0.3642, 0.0345, 0.2143], ["O", "1a", 0.3749, 0.3855, 0.2626], ["O", "1a", 0.4009, 0.8448, 0.4887], ["O", "1a", 0.5454, 0.231, 0.9355], ["O", "1a", 0.6236, 0.1678, 0.6238], ["O", "1a", 0.6334, 0.6902, 0.2104], ["O", "1a", 0.7598, 0.5554, 0.8751], ["O", "1a", 0.8453, 0.9192, 0.3553], ["O", "1a", 0.9497, 0.293, 0.1392], ["O", "1a", 0.9527, 0.8107, 0.738]], "relaxed_in": "r²SCAN+U (U = 2.5 eV on Fe and 1 eV on V)", "starting_structure": "a calculated one from the Alexandria database"}, "ground_state": {"method": "r²SCAN+U", "program": "our DFT code", "energy_above_hull_meV_per_atom": 18, "magnetic_order": "ferrimagnetic", "kind_of_order_is_decided_in_this_method": false}, "notes_on_the_results": {"notes": ["What a shell has below the lowest energy that is counted, as in the 2s bands of N, O and F, is left out, so its count can be short. That limit may run through a band here, so the marks and centres of P 3p may depend on it.", "The remaining notes are on the crystal's structure and ground state.", "The magnetic order is undecided, since the lowest states are too close to rank with confidence.", "The electrons with a U may settle in several states, and this is the lowest that a search found in this cell."]}, "run_times": {"this_property": ["Our DFT code, r²SCAN+U single point with density of states, 2 runs (21 atoms, 96 k-points, 672-point k-mesh for the density of states, spin-polarised): 4.8 to 5.6 min each on 16 vCPUs (AMD EPYC).", "Of these, the runs added for the analysis of the shells (methods run: r²SCAN+U) used 77 vCPU-minutes.", "Of these, the runs added for the analysis of the band edges (methods run: r²SCAN+U) used 89 vCPU-minutes.", "A calculation may also rest on runs that weren't added for it."]}}